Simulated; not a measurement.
{"formula": "Mn5Pd6Cu", "space_group": "Immm", "property": "magnetic ground state among collinear orders", "method": {"name": "r²SCAN", "program": "dft", "known_error": "On metals of V to Ni other than oxides and halides in our tests, it told rightly whether a magnet has a net moment or is an antiferromagnet in 82 of 96, made strong magnets' net moments 14% too large on average, and gave moments to 13 of 22 that have no magnetic order. Its competing phases and elements may have used any of our builds. Put on one zero, their energies agreed within 0.13 meV per atom in nine of ten, but about one magnetic run in fifty ended in another state."}, "notes": ["The moments are spins alone, and a site's is that within a sphere whose radius is about 0.4 of its atom's shortest bond.", "A label such as Mn1 counts that element's sites, in the structure's order.", "Plain r²SCAN's moments in the antiferromagnetic metals that we tested were about right where the measured ones are large, but 1 to 2 μB too high where those are about 2 μB or less. Plain r²SCAN also gives moments, small or large, to many metals that have no magnetic order.", "r²SCAN's large moments on Mn made several metals' volumes over 5% too large in our tests."], "caution": "Some of these results are doubtful; see the notes after them.", "structure": {"cell": {"a": 4.012, "b": 7.187, "c": 12.049}, "sites": [["Mn", "2a", 0, 0, 0], ["Mn", "4i", 0, 0, 0.3349], ["Mn", "4j", 0.5, 0, 0.1659], ["Pd", "4h", 0, 0.2483, 0.5], ["Pd", "8l", 0, 0.2512, 0.1662], ["Cu", "2d", 0.5, 0, 0.5]], "relaxed_in": "r²SCAN", "starting_structure": "a calculated one from the Alexandria database"}, "values": {"magnetic_order": "antiferromagnetic", "kind_of_order_is_decided_in_this_method": true, "net_moment_μB_per_formula_unit": 0.0, "site_moments_μB": {"Mn1": [4.09, -4.09], "Mn2": [4.12, -4.12], "Mn3": [4.13, -4.13], "Pd1": [0.08, -0.08], "Pd2": [0.04, -0.04], "Cu": [0.09, -0.09]}, "list_of_orders": [{"order": "the ground state's order (spins opposed in all of the Mn1–Mn3 pairs at 2.83 Å, all of the Mn2–Mn3 pairs at 2.86 Å and none at 3.59 Å)", "energy_meV_per_magnetic_atom": -219}, {"order": "spins opposed in all of the Mn1–Mn3 pairs at 2.83 Å, none of the Mn2–Mn3 pairs at 2.86 Å and none at 3.59 Å", "energy_meV_per_magnetic_atom": -105}, {"order": "spins opposed in all of the Mn1–Mn3 pairs at 2.83 Å, all of the Mn2–Mn3 pairs at 2.86 Å and all at 3.59 Å", "energy_meV_per_magnetic_atom": -105}, {"order": "parallel spins", "energy_meV_per_magnetic_atom": 0}]}, "ground_state": {"method": "r²SCAN", "program": "dft", "energy_above_hull_meV_per_atom": 0}, "notes_on_the_results": {"notes": ["By their coarse meshes of k-points, the list's energies can be several meV off.", "Spins are opposed in all of the Mn1–Mn3 pairs at 2.83 Å and in all of the Mn2–Mn3 pairs at 2.86 Å. The spins form alternating (100) layers, 2.0 Å apart.", "This is the lowest state found from 34 collinear starts. The list's distances and energies, per Mn, are from rougher runs with fewer k-points, on one structure close to the final one. With the two compared states relaxed and with the full k-points, this state lies 167 meV per Mn below parallel spins. The list leaves out further states, from −84 up."]}}